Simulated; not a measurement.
{"formula": "YMn2PN", "space_group": "Cmcm", "property": "magnetic moments under pressure", "method": {"name": "r²SCAN, from cells of slightly less and more volume with the shape and atoms relaxed, at 0 K", "program": "dft", "known_error": "In our tests of r²SCAN on three strongly magnetic metals, the net moment's fall with pressure was within 12% of the measured one in two of them, but three times too small in YFe₂, and in 29 crystals whose d ln m/d ln V was 1 or more, another meta-GGA found no magnetic order in half, and typically differed by a factor of two in the rest."}, "notes": ["r²SCAN can give V, Cr or Mn moments that are too large, or that the real metal lacks, and may then make it far too soft. In one test, on ten metals in which a third or more of the atoms were of those elements and had at least 1 μB, three bulk moduli were 24 to 43% below the measured ones, and the rest within 18%.", "The remaining notes are on the crystal's structure and ground state.", "r²SCAN can give a metal moments that are too large, or that the real one lacks, and can choose the wrong order."], "structure": {"cell": {"a": 3.556, "b": 11.202, "c": 6.991}, "sites": [["Y", "4c", 0, 0.4617, 0.25], ["Mn", "8f", 0, 0.1651, 0.0558], ["P", "4c", 0, 0.739, 0.25], ["N", "4a", 0, 0, 0]], "relaxed_in": "r²SCAN", "starting_structure": "a calculated one, made by putting other elements into a structure from the Materials Project or the Crystallography Open Database and relaxing it with the learned potential PET-OMat"}, "values": {"log_moment_slope_with_log_volume": 1.28, "hydrostatic_bulk_modulus_GPa": 113}, "ground_state": {"method": "r²SCAN", "program": "dft", "energy_above_hull_meV_per_atom": 0, "magnetic_order": "antiferromagnetic"}, "notes_on_the_results": {"notes": ["With 2% less and more volume (steps of 0.02 in ln V), and the shape and atoms relaxed, in the same magnetic order, the pressure changes by +2.34 and −2.17 GPa, which is a bulk modulus of 113 GPa. Each 1% of volume changes a by 0.28%, b by 0.38% and c by 0.34%.", "The integral of the spin density's size, which is 1.40 μB per atom, changes by −2.65% when squeezed and by +2.47% when stretched, so d ln m/d ln V is 1.28."]}, "run_times": {"this_property": ["r²SCAN relaxation in a fixed cell, 6 runs (20 atoms, 300 k-points, spin-polarised): from 36 s (2 steps) to 83 s (4 steps) on 16 vCPUs (AMD EPYC), summing to 5.8 min."]}}